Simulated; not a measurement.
{"material": "amorphous SiO₂/largely crystalline HfO₂ with an oxide layer of 75% Ba and 25% Ge", "family": "dipole layers between amorphous silica and largely crystalline hafnia", "design": {"dopant": "Ba", "codopant": "Ge", "share": 25}, "added_cations_1e14_per_cm2": {"Ba": 5.44, "Ge": 1.81}, "method": "Learned potentials made this structure. NEP89 quenched the two films, and PET-MAD relaxed them, and then, with every mass set to 25 u, melted the middle of the stack at 5000 K, held it at 3200 K for 4.5 ps, cooled it to 1400 K in 9 ps and then to 100 K, and relaxed it. r²SCAN at 500 eV (PAW, Γ point, dipole correction) then relaxed it for up to 12 steps, towards 0.12 eV/Å. Atoms tagged 0 stayed where the potentials put them, and those tagged 2 moved as one body. The undoped stacks' and crystalline oxides' values were calculated beforehand in the DFT code, with the same PAW files. A threshold shift is the vacuum step of a blank, which is the same stack with a layer of HfO₂, less this stack's.", "check_against_measurements": "This method missed its check: for six elements, differences between mean shifts were 0.32 V off, where 0.25 was allowed and predicting no change gives 0.44. That supports a large change's direction, and not its size. The other quantities are unchecked. No measured shift was compared for Ba. No measured shift was compared for Ge.", "limits": "There is no silicon channel, gate metal or fixed charge, and the layer was put at the interface by hand. The potentials have no explicit long-range electrostatics. PET-MAD's energies favour large dipoles more than r²SCAN's do, so it probably exaggerates differences between layers. The slab's free faces can set its gap. The melt's height is fixed by an assumed volume for each oxide, which the added thickness mostly repeats.", "note": "This is one small glass. Its step scatters from glass to glass by 0.6 to 1.2 V, depending on the layer, so only the mean of many is a prediction. A state's shares are as the DFT code divides it among the atoms, and another division would give other shares.", "zero_of_the_shifts": "The blank only adds HfO₂ to HfO₂, which should shift nothing, yet its vacuum step lies 0.26 ± 0.05 V from that of the stack with no layer, for an unknown cause. So the zero of these shifts is unsure by about that much, and those from the blank were mostly more negative than the measured ones.", "threshold_shift_of_all_cells_V": {"mean": -1.152, "standard_error": 0.093, "cells": 126, "mean_from_the_stack_with_no_layer": -0.889}, "r2SCAN": {"vacuum_step_hafnia_less_silica_eV": -0.17, "slab_gap_eV": 4.138, "highest_filled_state_shares": {"O": 0.95, "Si": 0.03, "Hf": 0.01, "Ge": 0.0, "Ba": 0.01}, "lowest_empty_state_shares": {"O": 0.4, "Si": 0.0, "Hf": 0.54, "Ge": 0.05, "Ba": 0.0}, "threshold_shift_V": -1.196, "largest_force_left_eV_per_angstrom": 1.027, "dopants": {"Ba": {"effective_coordination_number": 6.1, "oxygen_bond_angstrom": 2.718, "share_of_its_oxygens_on_Si": 0.73, "share_of_its_oxygens_on_Hf": 0.4}, "Ge": {"effective_coordination_number": 4.02, "oxygen_bond_angstrom": 1.785, "share_of_its_oxygens_on_Si": 0.0, "share_of_its_oxygens_on_Hf": 0.89}}, "Si_O_Si_bridges": 43, "oxygens_on_one_Si": 11, "O_O_bonds": 0}, "structure_from_the_learned_potentials": {"cell_angstrom": [10.5, 10.5, 30.0], "elements": "O O O O O Si Si O Si Si Si Si O O O O O O Si O O O Si O Si Si O Si Si O O O O O O Si O O O O Si O O O O Si Si Si O O O Si Si Si O O O O O O O Si O O O Si O O Si Si O O Hf O O O Hf Hf O O O O Hf O O Hf O O Hf O Hf O O O Hf O O O O O Hf Hf O O O O O O O Hf O O O O O O O Hf Hf Hf Hf O O O O O Hf O O Hf Hf O O Hf Hf O O Hf Hf O Hf Hf O O O O Ge Ba O Ba O Ba O O Ge O Ba O Ba O Ba O", "tags": "000111011101001011000011101100111010001100010100101011000010011110001111122112112121112111222211122221122222211211121122211122222212112112111221111111111111111111", "positions_angstrom": [[0.65, 7.372, 8.879], [7.923, 1.244, 9.108], [8.606, 9.774, 6.095], [2.124, 5.534, 11.41], [1.383, 1.06, 11.652], [7.89, 6.64, 10.274], [7.054, 9.508, 6.537], [6.638, 6.962, 11.202], [8.02, 2.833, 9.47], [6.185, 6.563, 12.729], [3.577, 5.791, 7.47], [2.299, 8.799, 14.629], [9.646, 9.429, 8.402], [1.666, 3.479, 5.543], [8.939, 7.848, 10.374], [0.365, 2.667, 7.641], [0.206, 4.129, 12.13], [3.89, 7.331, 10.735], [6.63, 6.561, 7.273], [2.725, 1.775, 7.164], [2.504, 6.864, 6.87], [7.392, 6.573, 8.717], [2.466, 3.761, 15.204], [0.419, 9.348, 10.709], [5.58, 3.783, 11.407], [6.426, 0.661, 8.845], [5.698, 0.555, 10.251], [9.124, 4.037, 11.735], [10.016, 9.482, 6.834], [9.395, 3.806, 5.77], [9.302, 2.948, 10.455], [8.632, 5.338, 10.883], [4.824, 9.959, 12.392], [0.58, 0.2, 6.651], [5.138, 2.336, 12.072], [1.262, 1.297, 7.654], [8.175, 3.65, 8.083], [7.003, 2.709, 5.844], [6.713, 3.419, 10.277], [4.341, 4.503, 10.627], [0.353, 3.848, 6.494], [1.536, 0.612, 9.082], [5.041, 6.431, 7.561], [2.024, 7.466, 15.447], [3.737, 4.37, 6.724], [3.847, 8.61, 11.938], [5.783, 1.675, 6.153], [3.136, 2.977, 6.159], [5.899, 4.883, 12.582], [4.432, 2.27, 5.426], [2.043, 2.179, 15.085], [7.929, 3.869, 6.496], [3.386, 5.858, 10.46], [1.682, 10.377, 10.632], [6.676, 9.743, 8.11], [6.801, 7.912, 6.368], [5.627, 1.62, 7.787], [6.175, 0.134, 5.711], [7.233, 6.825, 13.897], [0.434, 5.36, 7.111], [0.163, 8.031, 6.418], [10.178, 8.473, 9.599], [3.055, 9.582, 10.726], [4.885, 7.534, 12.962], [2.632, 8.629, 13.055], [0.928, 6.899, 7.324], [2.892, 5.455, 8.901], [7.207, 5.324, 6.386], [5.724, 0.722, 11.883], [1.158, 5.348, 12.745], [0.971, 9.815, 14.819], [0.289, 6.578, 13.108], [9.222, 0.404, 17.268], [1.536, 0.186, 22.561], [10.28, 8.291, 24.572], [9.843, 2.289, 16.698], [8.513, 5.626, 20.498], [3.283, 1.602, 23.045], [10.327, 6.495, 20.956], [3.187, 0.988, 17.675], [6.785, 0.233, 24.516], [10.49, 9.412, 20.352], [10.281, 6.851, 23.048], [8.32, 9.503, 18.552], [1.567, 4.359, 16.455], [7.048, 2.896, 19.138], [5.032, 7.966, 22.758], [8.785, 4.292, 19.0], [7.618, 5.694, 17.441], [6.805, 1.504, 20.933], [5.033, 9.439, 24.146], [8.544, 5.437, 22.562], [3.282, 0.233, 24.518], [8.529, 7.963, 22.76], [1.926, 0.566, 16.181], [8.264, 6.855, 18.968], [0.676, 0.226, 17.883], [6.779, 8.292, 24.574], [5.032, 2.717, 22.754], [6.784, 5.482, 24.517], [5.033, 4.188, 24.145], [1.461, 0.528, 20.051], [6.764, 6.737, 21.002], [10.285, 5.482, 24.522], [3.283, 5.484, 24.519], [3.283, 8.293, 24.572], [8.544, 0.186, 22.562], [1.535, 5.436, 22.562], [10.285, 0.231, 24.519], [6.667, 8.207, 18.981], [10.267, 1.348, 20.913], [8.533, 2.714, 22.759], [3.273, 1.248, 20.867], [6.68, 7.401, 16.986], [1.036, 3.619, 19.291], [1.532, 7.964, 22.761], [3.369, 9.769, 15.48], [10.472, 3.916, 17.559], [3.281, 6.853, 23.047], [6.78, 6.853, 23.048], [1.533, 9.438, 24.147], [5.311, 6.533, 19.07], [8.423, 1.474, 18.903], [5.908, 0.927, 16.225], [5.037, 0.19, 22.561], [10.284, 3.041, 24.569], [8.533, 9.437, 24.147], [6.781, 3.043, 24.571], [1.535, 2.714, 22.758], [1.535, 4.187, 24.146], [8.651, 0.017, 20.403], [3.285, 3.042, 24.571], [2.585, 9.394, 19.871], [1.992, 4.958, 20.39], [6.782, 1.604, 23.046], [6.613, 3.971, 17.469], [3.043, 6.81, 21.036], [8.536, 4.188, 24.146], [1.431, 7.899, 20.321], [9.309, 5.341, 16.568], [5.157, 0.35, 20.455], [10.284, 1.601, 23.045], [5.034, 5.438, 22.56], [6.673, 4.343, 20.491], [5.368, 1.768, 18.919], [2.048, 4.556, 13.836], [5.271, 5.52, 20.55], [6.319, 3.116, 14.754], [4.007, 4.04, 15.509], [3.549, 6.234, 17.006], [6.759, 9.473, 20.619], [6.211, 9.248, 14.745], [7.053, 0.654, 12.759], [3.88, 4.449, 20.207], [4.885, 0.704, 17.551], [5.206, 9.729, 18.571], [9.762, 7.501, 15.049], [1.615, 6.382, 19.004], [1.765, 3.095, 10.343], [8.327, 3.397, 12.93], [9.663, 0.919, 13.179], [8.745, 10.168, 15.564]]}, "structure_after_r2SCAN": {"cell_angstrom": [10.5, 10.5, 30.0], "elements": "O O O O O Si Si O Si Si Si Si O O O O O O Si O O O Si O Si Si O Si Si O O O O O O Si O O O O Si O O O O Si Si Si O O O Si Si Si O O O O O O O Si O O O Si O O Si Si O O Hf O O O Hf Hf O O O O Hf O O Hf O O Hf O Hf O O O Hf O O O O O Hf Hf O O O O O O O Hf O O O O O O O Hf Hf Hf Hf O O O O O Hf O O Hf Hf O O Hf Hf O O Hf Hf O Hf Hf O O O O Ge Ba O Ba O Ba O O Ge O Ba O Ba O Ba O", "tags": "000111011101001011000011101100111010001100010100101011000010011110001111122112112121112111222211122221122222211211121122211122222212112112111221111111111111111111", "positions_angstrom": [[0.65, 7.372, 8.879], [7.923, 1.244, 9.108], [8.606, 9.774, 6.095], [2.112, 5.675, 11.315], [1.543, 1.018, 11.628], [7.934, 6.643, 10.276], [7.054, 9.508, 6.537], [6.902, 6.882, 11.491], [8.029, 2.829, 9.465], [6.148, 6.428, 12.882], [3.577, 5.791, 7.47], [2.384, 8.918, 14.395], [9.646, 9.429, 8.402], [1.666, 3.479, 5.543], [8.93, 7.889, 10.348], [0.365, 2.667, 7.641], [0.248, 4.187, 12.025], [4.092, 7.278, 10.657], [6.63, 6.561, 7.273], [2.725, 1.775, 7.164], [2.504, 6.864, 6.87], [7.392, 6.573, 8.717], [2.225, 3.761, 15.003], [0.471, 9.337, 10.699], [5.539, 3.746, 11.359], [6.426, 0.661, 8.845], [5.607, 0.586, 10.184], [9.176, 4.09, 11.637], [10.016, 9.482, 6.834], [9.395, 3.806, 5.77], [9.319, 2.91, 10.441], [8.75, 5.316, 10.664], [4.839, 9.94, 12.276], [0.58, 0.2, 6.651], [5.026, 2.32, 11.992], [1.262, 1.297, 7.654], [8.175, 3.65, 8.083], [7.003, 2.709, 5.844], [6.71, 3.41, 10.267], [4.318, 4.479, 10.574], [0.353, 3.848, 6.494], [1.536, 0.612, 9.082], [5.041, 6.431, 7.561], [2.087, 7.658, 15.339], [3.737, 4.37, 6.724], [3.935, 8.575, 11.798], [5.783, 1.675, 6.153], [3.136, 2.977, 6.159], [5.798, 4.828, 12.553], [4.432, 2.27, 5.426], [1.57, 2.28, 14.695], [7.929, 3.869, 6.496], [3.416, 5.867, 10.421], [1.756, 10.335, 10.596], [6.676, 9.743, 8.11], [6.801, 7.912, 6.368], [5.627, 1.62, 7.787], [6.175, 0.134, 5.711], [6.905, 6.409, 14.333], [0.434, 5.36, 7.111], [0.163, 8.031, 6.418], [10.194, 8.486, 9.596], [3.111, 9.499, 10.571], [4.957, 7.528, 12.947], [2.693, 8.513, 12.855], [0.928, 6.899, 7.324], [2.892, 5.455, 8.901], [7.207, 5.324, 6.386], [5.682, 0.753, 11.8], [1.131, 5.456, 12.632], [1.003, 9.865, 14.375], [0.204, 6.639, 12.988], [8.793, 0.697, 16.868], [1.166, 0.727, 22.109], [9.91, 8.832, 24.119], [9.226, 2.615, 16.307], [8.165, 6.061, 19.982], [2.913, 2.144, 22.592], [9.967, 6.976, 20.462], [3.039, 1.385, 17.033], [6.414, 0.774, 24.064], [10.152, 9.88, 20.031], [9.911, 7.392, 22.595], [8.033, 9.774, 18.196], [1.221, 4.409, 16.144], [6.758, 3.345, 18.767], [4.661, 8.507, 22.305], [8.532, 4.49, 18.801], [7.155, 6.194, 16.572], [6.394, 2.073, 20.512], [4.662, 9.98, 23.694], [8.173, 5.979, 22.11], [2.912, 0.775, 24.065], [8.159, 8.505, 22.308], [1.677, 0.713, 15.848], [7.776, 7.071, 18.324], [0.279, 0.569, 17.345], [6.408, 8.833, 24.122], [4.662, 3.258, 22.302], [6.414, 6.023, 24.064], [4.662, 4.73, 23.692], [1.106, 1.007, 19.875], [6.522, 7.275, 20.55], [9.915, 6.024, 24.069], [2.912, 6.025, 24.067], [2.913, 8.835, 24.12], [8.173, 0.727, 22.11], [1.164, 5.977, 22.11], [9.914, 0.773, 24.067], [6.291, 8.555, 18.647], [9.856, 1.861, 20.494], [8.163, 3.256, 22.307], [2.934, 1.755, 20.457], [6.053, 7.878, 16.659], [0.712, 4.002, 18.921], [1.162, 8.505, 22.308], [3.348, 10.004, 15.161], [10.028, 4.154, 17.203], [2.911, 7.395, 22.594], [6.41, 7.394, 22.595], [1.163, 9.98, 23.694], [4.78, 7.069, 18.845], [8.003, 1.783, 18.521], [6.074, 1.071, 16.04], [4.667, 0.731, 22.109], [9.914, 3.583, 24.116], [8.163, 9.979, 23.694], [6.411, 3.584, 24.118], [1.165, 3.256, 22.305], [1.165, 4.729, 23.694], [8.301, 0.406, 19.998], [2.915, 3.583, 24.119], [2.19, 9.91, 19.344], [1.538, 5.429, 19.965], [6.412, 2.146, 22.594], [6.261, 4.535, 17.099], [2.612, 7.328, 20.597], [8.166, 4.729, 23.694], [1.088, 8.365, 19.773], [9.044, 5.628, 16.273], [4.828, 0.842, 20.006], [9.914, 2.142, 22.592], [4.664, 5.98, 22.108], [6.271, 4.845, 20.064], [5.082, 2.199, 18.411], [2.109, 4.722, 13.671], [4.846, 5.939, 20.176], [6.351, 3.272, 14.64], [3.766, 3.797, 15.413], [3.398, 6.109, 16.823], [6.408, 9.983, 20.226], [6.186, 9.439, 14.566], [7.04, 0.749, 12.606], [3.436, 4.903, 19.818], [4.712, 1.008, 17.108], [4.845, 10.121, 18.244], [10.027, 7.68, 15.041], [1.256, 6.814, 18.505], [1.87, 3.064, 10.362], [8.322, 3.561, 12.832], [9.66, 1.04, 12.999], [8.761, 10.211, 15.162]]}, "run_times": ["melt and quench of 2 cells with the learned potential PET-MAD, 64 runs (162 atoms): 2,371 to 5,927 s each on 4 vCPUs (AMD EPYC, Intel Xeon).", "r²SCAN relaxation, 126 runs (162 atoms): 121 to 983 s each on 16 vCPUs (AMD EPYC, Intel Xeon).", "HSE06 single point, 4 runs (162 atoms): 377 to 1,024 s each on 16 vCPUs (AMD EPYC, Intel Xeon).", "r²SCAN relaxation (162 atoms): 635 s on 16 vCPUs (AMD EPYC)."]}